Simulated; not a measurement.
{"material": "In(101) on Ga-ended Ti₂GaC(0001) (211 MAX structure)", "family": "metal films on conducting carbides and nitrides", "design": {"metal": "In(101)", "substrate": "Ti2GaC(0001):Ga"}, "interface": "In(101) on Ga-ended Ti₂GaC(0001) (211 MAX structure)", "metal_structure": "body-centred tetragonal", "model": "A clean film on a clean face, at 0 K. It is strained to a common cell with at least six of its atoms to a layer, and never to a smaller one or a multiple of that, even where the two lattices match, so it usually meets the face at many different sites. The work of adhesion is the work to part them, or twice the metal's surface energy if that is less. The contact angle follows from it by the Young–Dupré equation.", "method": "r²SCAN+rVV10 with PAW at 450 eV, in the DFT code. The learned potential PET-MAD searched for the face's reconstruction and the film's placing, and DFT relaxed the lowest that it found, with the ceramic's lower half held and the film's outer layers rigid. There is no dipole correction. Each material's crystal and surface energy, and an insulator's band edges, were calculated once beforehand, and aren't among this design's timed runs.", "check_against_measurements": {"summary": "The work of adhesion was compared with published wetting, mostly read at second hand (Samsonov 1980, Xiao 1996, Nicholas 1998, Frage 2002, and others). Nearly all is of liquid drops, whose works were divided by 0.78, the median ratio of the liquids' measured tensions to the calculated surface energies. Only six pairs on these crystals were scored, too few for a verdict. Changes between Ag, Cu, Co and Ni on TiN were 0.89 J/m² off, against 1.68 for predicting none. The one change of substrate was 2.7 J/m² off, against a single doubtful angle for Co on ZrN, so the least change is supported only for a change of metal. On TiN and TiC, Ag, Cu, Co and Sn came out 0.5 to 1.2 J/m² too high. Pairs that reacted in the laboratory or were disputed were left out, though some are allowed here, such as Co on TiC. The angle was not scored, and the height is unchecked. Those six are all on the rock salt structure. Two that were found later, Cu on Mo₂C and Ag on Ti₂SnC, were missed by 0.1 and 0.2 J/m². The second was calculated to wet fully, so its value is just twice silver's surface energy. The other structures are unchecked, as are films of Sb, Bi and compounds.", "properties": {"work of adhesion": {"bar": "missed, with an error in a change of 1.30 J/m² where at most 0.45 was allowed, on 4 independent changes where 8 were needed", "least_change_taken_as_resolved": "1.5 J/m²"}}}, "warnings": ["This face's ending names its highest atoms, or an ionic crystal's highest cation, which needn't make up its whole outer plane."], "work_of_adhesion_J_per_m2": 1.03, "work_to_part_J_per_m2": 1.43, "work_to_part_before_sides_relax_J_per_m2": 1.52, "work_to_part_by_PET_MAD_J_per_m2": 1.17, "given_back_as_sides_relax_J_per_m2": {"film": 0.07, "ceramic": 0.02}, "contact_angle_degrees": 0, "metal_surface_energy_J_per_m2": 0.52, "ceramic_surface_energy_mean_of_both_faces_J_per_m2": 2.48, "first_layer_above_highest_ceramic_atom_angstrom": 2.49, "first_layer_to_nearest_ceramic_atom": {"In–Ti": {"least_angstrom": 4.38, "mean_angstrom": 4.81, "film_atoms": 10, "film_atoms_near_the_least": 4, "near_means_within_angstrom": 0.35}, "In–C": {"least_angstrom": 5.76, "mean_angstrom": 5.94, "film_atoms": 10, "film_atoms_near_the_least": 7, "near_means_within_angstrom": 0.35}, "In–Ga": {"least_angstrom": 2.73, "mean_angstrom": 2.81, "film_atoms": 10, "film_atoms_near_the_least": 10, "near_means_within_angstrom": 0.35}}, "in_the_top_angstrom_of_a_cell_of_the_bare_face": "1 Ga", "area_angstrom2": 97.4, "film_principal_strains": [0.0404, -0.0146], "angle_as_laid_between_film_shortest_in_plane_bond_and_face_shortest_repeat_degrees": 30.0, "k_mesh": [4, 2, 1], "crystals": ["Ti₂GaC is indexed in P63/mmc, with a = 3.061 Å, c = 13.313 Å, as DFT relaxed it. It started from the Materials Project's entry mp-12537, which PET-MAD relaxed first."], "structure_relaxed_by_PET_MAD": {"cell_angstrom": [[-6.122, 0.0, 0.0], [0.0, -15.906, 0.0], [0.0, 0.0, 32.657]], "elements": ["Ti", "Ti", "Ti", "Ti", "Ti", "Ti", "Ti", "Ti", "Ti", "Ti", "Ti", "Ti", "C", "C", "C", "C", "C", "C", "C", "C", "C", "C", "C", "C", "Ti", "Ti", "Ti", "Ti", "Ti", "Ti", "Ti", "Ti", "Ti", "Ti", "Ti", "Ti", "Ga", "Ga", "Ga", "Ga", "Ga", "Ga", "Ga", "Ga", "Ga", "Ga", "Ga", "Ga", "Ti", "Ti", "Ti", "Ti", "Ti", "Ti", "Ti", "Ti", "Ti", "Ti", "Ti", "Ti", "C", "C", "C", "C", "C", "C", "C", "C", "C", "C", "C", "C", "Ti", "Ti", "Ti", "Ti", "Ti", "Ti", "Ti", "Ti", "Ti", "Ti", "Ti", "Ti", "Ga", "Ga", "Ga", "Ga", "Ga", "Ga", "Ga", "Ga", "Ga", "Ga", "Ga", "Ga", "In", "In", "In", "In", "In", "In", "In", "In", "In", "In", "In", "In", "In", "In", "In", "In", "In", "In", "In", "In", "In", "In", "In", "In", "In", "In", "In", "In", "In", "In", "In", "In", "In", "In", "In", "In", "In", "In", "In", "In"], "positions_angstrom": [[-3.062, -12.372, 5.5], [-0.001, -12.372, 5.5], [-1.531, -9.721, 5.5], [-3.062, -7.07, 5.5], [-4.592, -9.721, 5.5], [-0.001, -7.07, 5.5], [-1.531, -4.419, 5.5], [-3.062, -1.768, 5.5], [-4.592, -4.419, 5.5], [-0.001, -1.768, 5.5], [-1.531, -15.024, 5.5], [-4.592, -15.024, 5.5], [-4.593, -13.256, 6.615], [-1.532, -13.256, 6.615], [-3.062, -10.605, 6.615], [-4.593, -7.954, 6.615], [-0.001, -10.605, 6.615], [-1.532, -7.954, 6.615], [-3.062, -5.303, 6.615], [-4.593, -2.652, 6.615], [-0.001, -5.303, 6.615], [-1.532, -2.652, 6.615], [-3.062, -0.0, 6.615], [-0.001, -0.0, 6.615], [-4.593, -11.488, 7.781], [-1.532, -11.488, 7.781], [-3.062, -8.837, 7.781], [-4.593, -6.186, 7.781], [-0.001, -8.837, 7.781], [-1.532, -6.186, 7.781], [-3.062, -3.535, 7.781], [-4.593, -0.884, 7.781], [-0.001, -3.535, 7.781], [-1.532, -0.884, 7.781], [-3.062, -14.139, 7.781], [-0.001, -14.139, 7.781], [-3.061, -12.372, 9.956], [0.0, -12.372, 9.956], [-1.531, -9.72, 9.956], [-3.061, -7.07, 9.956], [-4.592, -9.72, 9.956], [0.0, -7.07, 9.956], [-1.531, -4.418, 9.956], [-3.061, -1.767, 9.956], [-4.592, -4.418, 9.956], [0.0, -1.767, 9.956], [-1.531, -15.023, 9.956], [-4.592, -15.023, 9.956], [-4.589, -11.487, 12.14], [-1.534, -11.488, 12.139], [-3.062, -8.837, 12.141], [-4.597, -6.187, 12.141], [-0.0, -8.832, 12.143], [-1.527, -6.187, 12.141], [-3.062, -3.53, 12.138], [-4.592, -0.884, 12.139], [-0.001, -3.536, 12.141], [-1.531, -0.883, 12.139], [-3.061, -14.138, 12.141], [-0.001, -14.137, 12.137], [-4.591, -13.255, 13.285], [-1.532, -13.255, 13.287], [-3.064, -10.611, 13.288], [-4.597, -7.95, 13.292], [-6.122, -10.602, 13.274], [-1.526, -7.953, 13.29], [-3.062, -5.304, 13.271], [-4.589, -2.651, 13.287], [-6.125, -5.307, 13.29], [-1.534, -2.648, 13.286], [-3.061, 0.002, 13.282], [-6.124, -0.006, 13.277], [-3.064, -12.382, 14.452], [-6.123, -12.365, 14.427], [-1.54, -9.724, 14.431], [-3.061, -7.075, 14.425], [-4.586, -9.713, 14.436], [-6.126, -7.064, 14.464], [-1.537, -4.409, 14.432], [-3.063, -1.754, 14.444], [-4.59, -4.419, 14.432], [-6.122, -1.783, 14.434], [-1.521, -15.018, 14.436], [-4.604, -15.019, 14.432], [-4.648, -11.423, 16.601], [-1.455, -11.492, 16.614], [-3.022, -8.823, 16.59], [-4.463, -6.172, 16.609], [-0.061, -8.982, 16.606], [-1.659, -6.071, 16.611], [-3.108, -3.54, 16.591], [-4.659, -0.8, 16.622], [0.003, -3.68, 16.59], [-1.463, -0.846, 16.601], [-3.077, -14.334, 16.594], [0.025, -14.064, 16.586], [-6.15, -13.562, 19.253], [-9.171, -11.9, 18.901], [-6.146, -16.747, 19.027], [-9.212, -15.041, 19.235], [-6.152, -19.864, 19.289], [-9.215, -18.142, 19.006], [-6.117, -23.008, 18.827], [-9.173, -21.435, 19.076], [-6.084, -10.376, 19.086], [-9.171, -24.653, 19.299], [-4.526, -11.885, 21.702], [-7.616, -10.292, 21.786], [-4.587, -15.085, 21.857], [-7.654, -13.438, 21.856], [-4.528, -18.235, 21.772], [-7.598, -16.668, 21.768], [-4.567, -21.414, 21.769], [-7.675, -19.87, 21.86], [-4.605, -24.58, 21.852], [-7.56, -23.034, 21.683], [-6.344, -11.883, 24.458], [-9.405, -10.292, 24.458], [-6.344, -15.064, 24.458], [-9.405, -13.473, 24.458], [-6.344, -18.245, 24.458], [-9.405, -16.655, 24.458], [-6.344, -21.427, 24.458], [-9.405, -19.836, 24.458], [-6.344, -24.608, 24.458], [-9.405, -23.017, 24.458], [-5.126, -13.473, 27.158], [-8.187, -11.883, 27.158], [-5.126, -16.655, 27.158], [-8.187, -15.064, 27.158], [-5.126, -19.836, 27.158], [-8.187, -18.245, 27.158], [-5.126, -23.017, 27.158], [-8.187, -21.427, 27.158], [-5.126, -10.292, 27.158], [-8.187, -24.608, 27.158]]}, "structure_relaxed_by_DFT": {"cell_angstrom": [[-6.122, 0.0, 0.0], [0.0, -15.906, 0.0], [0.0, 0.0, 32.657]], "elements": ["Ti", "Ti", "Ti", "Ti", "Ti", "Ti", "Ti", "Ti", "Ti", "Ti", "Ti", "Ti", "C", "C", "C", "C", "C", "C", "C", "C", "C", "C", "C", "C", "Ti", "Ti", "Ti", "Ti", "Ti", "Ti", "Ti", "Ti", "Ti", "Ti", "Ti", "Ti", "Ga", "Ga", "Ga", "Ga", "Ga", "Ga", "Ga", "Ga", "Ga", "Ga", "Ga", "Ga", "Ti", "Ti", "Ti", "Ti", "Ti", "Ti", "Ti", "Ti", "Ti", "Ti", "Ti", "Ti", "C", "C", "C", "C", "C", "C", "C", "C", "C", "C", "C", "C", "Ti", "Ti", "Ti", "Ti", "Ti", "Ti", "Ti", "Ti", "Ti", "Ti", "Ti", "Ti", "Ga", "Ga", "Ga", "Ga", "Ga", "Ga", "Ga", "Ga", "Ga", "Ga", "Ga", "Ga", "In", "In", "In", "In", "In", "In", "In", "In", "In", "In", "In", "In", "In", "In", "In", "In", "In", "In", "In", "In", "In", "In", "In", "In", "In", "In", "In", "In", "In", "In", "In", "In", "In", "In", "In", "In", "In", "In", "In", "In"], "positions_angstrom": [[-3.062, -12.372, 5.5], [-0.001, -12.372, 5.5], [-1.531, -9.721, 5.5], [-3.062, -7.07, 5.5], [-4.592, -9.721, 5.5], [-0.001, -7.07, 5.5], [-1.531, -4.419, 5.5], [-3.062, -1.768, 5.5], [-4.592, -4.419, 5.5], [-0.001, -1.768, 5.5], [-1.531, -15.024, 5.5], [-4.592, -15.024, 5.5], [-4.593, -13.256, 6.615], [-1.532, -13.256, 6.615], [-3.062, -10.605, 6.615], [-4.593, -7.954, 6.615], [-0.001, -10.605, 6.615], [-1.532, -7.954, 6.615], [-3.062, -5.303, 6.615], [-4.593, -2.652, 6.615], [-0.001, -5.303, 6.615], [-1.532, -2.652, 6.615], [-3.062, -0.0, 6.615], [-0.001, -0.0, 6.615], [-4.593, -11.488, 7.781], [-1.532, -11.488, 7.781], [-3.062, -8.837, 7.781], [-4.593, -6.186, 7.781], [-0.001, -8.837, 7.781], [-1.532, -6.186, 7.781], [-3.062, -3.535, 7.781], [-4.593, -0.884, 7.781], [-0.001, -3.535, 7.781], [-1.532, -0.884, 7.781], [-3.062, -14.139, 7.781], [-0.001, -14.139, 7.781], [-3.061, -12.372, 9.956], [0.0, -12.372, 9.956], [-1.531, -9.72, 9.956], [-3.061, -7.07, 9.956], [-4.592, -9.72, 9.956], [0.0, -7.07, 9.956], [-1.531, -4.418, 9.956], [-3.061, -1.767, 9.956], [-4.592, -4.418, 9.956], [0.0, -1.767, 9.956], [-1.531, -15.023, 9.956], [-4.592, -15.023, 9.956], [-4.593, -11.493, 12.153], [-1.538, -11.493, 12.153], [-3.066, -8.841, 12.145], [-4.601, -6.189, 12.148], [-0.005, -8.837, 12.149], [-1.532, -6.19, 12.148], [-3.066, -3.533, 12.15], [-4.593, -0.886, 12.157], [-0.005, -3.537, 12.148], [-1.536, -0.885, 12.156], [-3.065, -14.142, 12.159], [-0.004, -14.141, 12.154], [-4.592, -13.255, 13.298], [-1.538, -13.254, 13.299], [-3.067, -10.611, 13.292], [-4.602, -7.951, 13.287], [-6.127, -10.605, 13.281], [-1.533, -7.954, 13.288], [-3.066, -5.304, 13.276], [-4.594, -2.652, 13.293], [-6.129, -5.308, 13.29], [-1.537, -2.65, 13.292], [-3.066, -0.003, 13.299], [-6.126, -0.004, 13.29], [-3.067, -12.374, 14.468], [-6.125, -12.37, 14.438], [-1.541, -9.721, 14.433], [-3.066, -7.073, 14.424], [-4.595, -9.714, 14.431], [-6.13, -7.072, 14.462], [-1.536, -4.416, 14.434], [-3.065, -1.771, 14.46], [-4.6, -4.424, 14.43], [-6.126, -1.776, 14.441], [-1.53, -15.023, 14.445], [-4.603, -15.022, 14.45], [-4.673, -11.401, 16.596], [-1.446, -11.435, 16.596], [-3.076, -8.845, 16.578], [-4.506, -6.148, 16.59], [-0.018, -8.928, 16.586], [-1.621, -6.114, 16.59], [-3.08, -3.635, 16.582], [-4.632, -0.825, 16.607], [-0.002, -3.592, 16.582], [-1.467, -0.817, 16.606], [-3.066, -14.271, 16.606], [-0.021, -14.122, 16.597], [-6.099, -13.573, 19.282], [-9.167, -11.926, 18.9], [-6.085, -16.759, 19.057], [-9.204, -15.03, 19.255], [-6.144, -19.89, 19.289], [-9.182, -18.086, 18.945], [-6.134, -23.028, 18.846], [-9.163, -21.383, 19.039], [-6.136, -10.398, 19.048], [-9.154, -24.618, 19.302], [-4.563, -11.877, 21.672], [-7.626, -10.296, 21.77], [-4.652, -15.088, 21.852], [-7.709, -13.435, 21.833], [-4.567, -18.232, 21.734], [-7.681, -16.676, 21.726], [-4.561, -21.421, 21.726], [-7.684, -19.862, 21.853], [-4.602, -24.59, 21.835], [-7.553, -23.018, 21.68], [-6.318, -11.884, 24.4], [-9.38, -10.293, 24.4], [-6.318, -15.065, 24.4], [-9.38, -13.475, 24.4], [-6.318, -18.246, 24.4], [-9.38, -16.656, 24.4], [-6.318, -21.428, 24.4], [-9.38, -19.837, 24.4], [-6.318, -24.609, 24.4], [-9.38, -23.018, 24.4], [-5.1, -13.475, 27.099], [-8.161, -11.884, 27.099], [-5.1, -16.656, 27.099], [-8.161, -15.065, 27.099], [-5.1, -19.837, 27.099], [-8.161, -18.246, 27.099], [-5.1, -23.018, 27.099], [-8.161, -21.428, 27.099], [-5.1, -10.293, 27.099], [-8.161, -24.609, 27.099]]}, "work_of_adhesion_is_capped": "The calculated work to part is larger than the metal's own work of cohesion, so the work of adhesion is the latter. The work to part is the interface's, and a margin of under about 0.1 J/m² doesn't settle which would break first.", "run_times": ["search of a film's placings with PET-MAD (136 atoms): 63 s on 16 vCPUs (AMD EPYC).", "r²SCAN+rVV10 relaxation of a slab, 5 runs (40 to 136 atoms): 32 to 637 s each on 16 vCPUs (AMD EPYC, Intel Xeon)."]}